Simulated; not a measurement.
{"series": "Rh(CH2CHCH2)(CO)2* → Rh(CH2CHCH2)(CO)* + CO* on MnP-type RhSi(011)", "what_changes": "the layer that covers the face", "about": "These values are gathered from the members' own records, and the series may have further members that aren't given here. A pair of members is compared in the methods that have both. The methods disagree on it if two put it in opposite orders, each by more than any stated margin, and it's otherwise too close to tell if one is within that margin. Signs are counted likewise. A percentage is null where the mean size is within the margin. Agreement between methods doesn't show that they're right.", "quantities": [{"quantity": "the top above the free molecule, in eV", "methods_and_checks": ["Plane-wave PAW DFT. rev-vdW-DF2 made the structures and vibrations, from starts that learned potentials proposed, and r²SCAN+rVV10, optB88-vdW and RPBE are single points on those structures. optB88-vdW is close kin to rev-vdW-DF2, so their agreement shows little. RPBE has no dispersion, so it binds large fragments too weakly, to the slab and to each other. A star marks what is adsorbed. Energies are electronic, with no zero-point energy unless they say so. PET-MAD ran with D3 dispersion. A covered cell keeps its whole layer, and no barrier to getting through that is counted. Against 15 barriers of small molecules on Ru, Rh, Ir and NiAl, derived from measurements (three are those of functionals that match molecular beams, one of them RPBE), the mean absolute error was 0.41 eV (46% of the mean size) in rev-vdW-DF2, 0.50 (55%) in r²SCAN+rVV10, 0.35 (39%) in optB88-vdW and 0.16 (18%) in RPBE. On average rev-vdW-DF2 put the 7 from the gas 0.56 eV (77%) too low, the 5 splittings on the surface 0.29 eV (31%) too low and the 3 recombinations 0.28 eV (22%) too high. In rev-vdW-DF2, 29 differences between them of over 0.2 eV (0.87 on average) were 58% off, and 86% had the right sign. So rev-vdW-DF2 missed our pass mark (0.2 eV and 25%, with differences under 50% off and 85% right in sign). RPBE met it. Trends between faces are barely tested. No measured case had a halogen, a precursor or a large ligand, or was on Mo or a silicide. That check is of clean faces. Among spectators only two values were checked, water's binding among O on Ru and CO's barrier to burning among O on Rh (with 0.44 of a layer, against the measured 0.5), and the mean absolute error was 0.18 eV (20% of the mean size) in rev-vdW-DF2, 0.33 (37%) in r²SCAN+rVV10, 0.18 (21%) in optB88-vdW and 0.27 (30%) in RPBE. These are too few for a pass."], "members": [{"member": "none", "note": "The Rh–C distance is already 2.80 Å in the minimum before this saddle, which is past what counts as a bond.", "rev-vdW-DF2": -2.33, "r²SCAN+rVV10": -2.58, "optB88-vdW": -2.31, "RPBE": -0.63}, {"member": "CH2CHCH2*, 6 in the cell, or 3.8 a nm²", "note": "Its own record lists doubts. ", "rev-vdW-DF2": -1.39, "r²SCAN+rVV10": -1.69, "optB88-vdW": -1.28, "RPBE": 1.36}, {"member": "N(CH3)2*, 6 in the cell, or 3.8 a nm²", "rev-vdW-DF2": -1.3, "r²SCAN+rVV10": -1.61, "optB88-vdW": -1.33, "RPBE": 1.72}, {"member": "CH3*, 12 in the cell, or 7.6 a nm²", "note": "Its own record lists doubts. ", "rev-vdW-DF2": 0.02, "r²SCAN+rVV10": -0.16, "optB88-vdW": 0.22, "RPBE": 3.31}, {"member": "Cl*, 12 in the cell, or 7.6 a nm²", "note": "Its own record lists doubts. ", "rev-vdW-DF2": -1.02, "r²SCAN+rVV10": -1.3, "optB88-vdW": -0.94, "RPBE": 1.96}, {"member": "I*, 12 in the cell, or 7.6 a nm²", "note": "Its own record lists doubts.", "rev-vdW-DF2": 0.54, "r²SCAN+rVV10": 0.48, "optB88-vdW": 0.33, "RPBE": 1.52}, {"member": "H*, 20 in the cell, or 12.6 a nm²", "note": "In DFT a rough band between a minimum of the reactants and one of the products showed no saddle above both, so the top is the highest minimum on it. Its own record lists doubts. ", "rev-vdW-DF2": -0.56, "r²SCAN+rVV10": -0.53, "optB88-vdW": -0.48, "RPBE": 1.5}, {"member": "Si*, 20 in the cell, or 12.6 a nm²", "note": "Its own record lists doubts.", "rev-vdW-DF2": -1.0, "r²SCAN+rVV10": -1.29, "optB88-vdW": -1.09, "RPBE": 0.59}, {"member": "Rh*, 32 in the cell, or 20.2 a nm²", "note": "Its own record lists doubts.", "rev-vdW-DF2": -4.4, "r²SCAN+rVV10": -5.03, "optB88-vdW": -4.35, "RPBE": -2.63}], "agreement": {"margin": 0.05, "all methods but RPBE": {"on_each_member's_sign": {"agree": 8, "disagree": 1}, "on_each_pair's_order": {"agree": 34, "disagree": 0, "too_close_to_tell": 2}}, "all methods": {"on_each_member's_sign": {"agree": 3, "disagree": 6}, "on_each_pair's_order": {"agree": 26, "disagree": 7, "too_close_to_tell": 3}}, "r²SCAN+rVV10 against rev-vdW-DF2": {"on_each_member's_sign": {"agree": 8, "disagree": 0, "too_close_to_tell": 1}, "on_each_pair's_order": {"agree": 35, "disagree": 0, "too_close_to_tell": 1}, "mean_difference": -0.252, "mean_absolute_difference_as_percent_of_the_mean_size": 18.6, "mean_absolute_difference_in_changes_between_members_as_percent_of_their_mean_size": 12.8}, "optB88-vdW against rev-vdW-DF2": {"on_each_member's_sign": {"agree": 8, "disagree": 0, "too_close_to_tell": 1}, "on_each_pair's_order": {"agree": 34, "disagree": 0, "too_close_to_tell": 2}, "mean_difference": 0.0233, "mean_absolute_difference_as_percent_of_the_mean_size": 6.9, "mean_absolute_difference_in_changes_between_members_as_percent_of_their_mean_size": 8.8}, "RPBE against rev-vdW-DF2": {"on_each_member's_sign": {"agree": 3, "disagree": 5, "too_close_to_tell": 1}, "on_each_pair's_order": {"agree": 27, "disagree": 7, "too_close_to_tell": 2}, "mean_difference": 2.24, "mean_absolute_difference_as_percent_of_the_mean_size": 160.4, "mean_absolute_difference_in_changes_between_members_as_percent_of_their_mean_size": 59.3}}}]}